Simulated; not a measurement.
{"formula": "Ba2AsAt", "space_group": "R-3m", "property": "electric field gradients and quadrupole couplings", "method": {"name": "r²SCAN+rVV10", "program": "dft", "known_error": "In our tests on 74 crystals, 83 quadrupole couplings of various elements lay typically 10% from the measured ones, and within 25% four times in five, though small ones can be far off."}, "notes": ["The gradients are for atoms at rest. Vzz is the tensor's principal value of largest size. A coupling is the size of eQVzz/h, for the isotope's tabulated quadrupole moment Q (Stone, IAEA, INDC(NDS)-0833, 2021).", "Spin–orbit coupling is left out, which can move the gradients at and beside At. In our tests it moved some heavy elements' by next to nothing, and Bi's in Bi₂Se₃ by over half.", "We haven't compared a gradient at At with measurement, so the known error doesn't cover it.", "The remaining notes are on the crystal's structure and ground state.", "Nearly all the compounds of At from which the hull is built are copies of like elements' compounds, so a missing competing phase is likelier than usual.", "Spin–orbit coupling, left out unless a result names it, is strong in At. In our r²SCAN tests it raised four astatides' formation energies by 0.2 eV per At atom, lowered KAtF₄'s by as much, and narrowed the astatides' gaps by up to 0.9 eV.", "The gap in r²SCAN+rVV10 is typically 20 to 30% too narrow, by our tests."], "values": {"sites": {"Ba": {"Vzz_1e21_V_per_m2": 3.4, "asymmetry": 0.0, "isotope": "137Ba", "quadrupole_coupling_size_MHz": 19.4, "highest_NQR_line_MHz": 9.69}, "As": {"Vzz_1e21_V_per_m2": 2.86, "asymmetry": 0.0, "Vzz_axis": "along c", "isotope": "75As", "quadrupole_coupling_size_MHz": 21.5, "highest_NQR_line_MHz": 10.7}, "At": {"Vzz_1e21_V_per_m2": 3.1, "asymmetry": 0.0}}}, "structure": {"cell": {"a": 4.831, "c": 25.221}, "sites": [["Ba", "6c", 0, 0, 0.2666], ["As", "3a", 0, 0, 0], ["At", "3b", 0, 0, 0.5]], "relaxed_in": "r²SCAN+rVV10", "starting_structure": "a guess, made by putting other elements into another crystal's structure, with its cell estimated from like compounds, by learned potentials and a fit to DFT's volumes"}, "ground_state": {"method": "r²SCAN+rVV10", "program": "dft", "energy_above_hull_meV_per_atom": 0, "magnetic_order": "none"}, "notes_on_the_results": {"notes": ["By Löwdin's projections, As's p orbital along the axis of Vzz holds 1.37 electrons, and the two across it 1.36 each on average. These counts move charge from anions to cations, so they compare only between sites with like neighbours, and to about 0.03 electron. In our tests an imbalance of under 0.2 electron followed the gradient poorly."]}, "run_times": {"this_property": ["r²SCAN+rVV10 single point with electric field gradients (4 atoms, 256 k-points): 16 s on 4 vCPUs (Intel Xeon).", "r²SCAN+rVV10 single point (4 atoms, 256 k-points): 18 s on 4 vCPUs (Intel Xeon).", "Together these used 2.3 vCPU-minutes."]}}